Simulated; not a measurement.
{"formula": "Li4PdPuO6", "space_group": "C2", "property": "Bader charges", "method": {"name": "r²SCAN+U (U = 1 eV on Pu), with Bader's analysis of the density", "program": "our DFT code", "known_error": "In our tests on over 100 crystals, our DFT code's and VASP's mean charges of an element differed by 0.01 e in the median, and by about 0.3 e at most, in perchlorates, where our DFT code's match a calculation with all the electrons."}, "notes": ["A Bader charge is not an oxidation state: in a salt it's usually smaller, and in an alloy it also counts how the atoms share the space.", "Our own script averages the atoms' charges, and gives any maximum of the density on a bond between two like atoms of a non-metal or metalloid to those atoms.", "The values leave out spin–orbit coupling.", "The remaining notes are on the crystal's structure and ground state.", "With spin–orbit coupling a gap in r²SCAN+U is usually too narrow, so it needn't be nearer the real one than the gap without.", "r²SCAN+U can choose the wrong magnetic order, or give one to a crystal that really has none."], "caution": "The crystal's structure or ground state is in some doubt; see the notes after the results.", "structure": {"cell": {"a": 5.259, "b": 9.343, "c": 5.217, "beta": 106.93}, "sites": [["Li", "2a", 0, 0, 0], ["Li", "2a", 0, 0.2808, 0], ["Li", "2a", 0, 0.6016, 0], ["Li", "2b", 0, 0.4662, 0.5], ["Pd", "2b", 0, 0.1321, 0.5], ["Pu", "2b", 0, 0.8005, 0.5], ["O", "4c", 0.2184, 0.2876, 0.7389], ["O", "4c", 0.2419, 0.1308, 0.2585], ["O", "4c", 0.2301, 0.9789, 0.741]], "relaxed_in": "r²SCAN+U (U = 1 eV on Pu)", "starting_structure": "a calculated one from the Open Quantum Materials Database"}, "values": {"mean_charges_e": {"Li": 0.9, "Pd": 1.34, "Pu": 2.33, "O": -1.21}, "mean_basin_volumes_Å3": {"Li": 3.1, "Pd": 11.0, "Pu": 15.5, "O": 14.0}}, "ground_state": {"method": "r²SCAN+U", "program": "our DFT code", "energy_above_hull_meV_per_atom": 60, "magnetic_order": "antiferromagnetic"}, "notes_on_the_results": {"notes": ["The remaining notes are on the crystal's structure and ground state.", "The ground state's moments on plutonium are the spins alone, without the orbital moments that spin–orbit coupling brings. The real moments on plutonium, and their order, may be quite different, or they may vanish."]}, "run_times": {"this_property": ["Our DFT code, r²SCAN+U single point with Bader charges (24 atoms, 144 k-points, spin-polarised): 4.0 min on 16 vCPUs (Intel Xeon)."]}}